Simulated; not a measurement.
{"step": "SiF3CH3* → SiF2CH3* + F*", "face": "C54-TiSi₂(111)", "about": "Part of a network of reactions for the thermal atomic layer deposition of TiSi2 on itself. The slab was cut from the crystal at rev-vdW-DF2's lattice (a = 4.805, b = 8.267, c = 8.541 Å), and is 6.9 Å thick, with its lowest 42% of atoms held and Si outermost. In rev-vdW-DF2 it had the lowest surface energy of 26 endings of 9 low-index faces that aren't polar, each in its smallest cell, at chemical potentials midway between those of the film's equilibria with its two neighbouring solids. In rev-vdW-DF2's tests of this slab with Cl, CO and an adatom, a finer k-mesh than the energies' moved an energy of adsorption by up to 0.01 eV (1.1%), a wider cell (where the site was the same) by 0.006 eV (0.5%), and more held layers by 0.04 eV (3.5%), where the percentages are of those energies' mean size. The film is taken to be this form of the crystal, though it may grow in another, or be amorphous.", "method": "Plane-wave PAW DFT in our DFT code. rev-vdW-DF2 made the structures and vibrations, from starts that learned potentials proposed, and r²SCAN+rVV10, optB88-vdW and RPBE are single points on those structures. optB88-vdW is close kin to rev-vdW-DF2, so their agreement shows little, and RPBE has no dispersion, so it binds large fragments too weakly. A star marks what is adsorbed. Each fragment is alone in its cell on a clean face, where a film that grows is crowded and rough. Energies are electronic, with no zero-point energy unless they say so. The slab is Ti24Si48, with its lowest 30 atoms held, in a cell of 1.36 nm² by 25 Å, with a dipole correction. Its k-mesh is 2×2 shifted for structures and 3×3 for energies, which are extrapolated from a Gaussian smearing of 0.2 eV. Each energy had a search for lower electronic states. rev-vdW-DF2's also tested for a magnet, and the other methods have spin only where it found one. Wavenumbers are with the slab held still, so by the reduced mass the stretch of a bond to one of its atoms is too low, by up to about half where that atom is much the lighter. Reactants and products are each at their lowest found, and apart, from runs that aren't among those timed here. For a metal complex that any cycle doses, a whole silane, H2, O2, O3 and N2O, that is only among the forms in which it lands from the gas. Free molecules and solids were relaxed in rev-vdW-DF2 too, in cells and meshes of their own, and each method has one cutoff for them and the slab. Atoms count as bonded within 1.22 times the sum of their covalent radii plus 0.1 Å, and hollows of different stacking aren't told apart.", "search": "The learned potential PET-MAD began 18 scans and 40 guesses with the bonds half made, and refined the lowest, which it also tried at 24 other places. Another learned potential climbed from 32 copies of the lowest tops. DFT tried 4 of the lowest paths, and a lower one may exist. Moves between sites and conformers are taken to be faster than the step. One calculator jumped between all these structures, which is the likely cause of any warning on its trajectory's energy.", "known_errors": ["Against 15 barriers of small molecules on Ru, Rh, Ir and NiAl, derived from measurements (three are those of functionals that match molecular beams, one of them RPBE), the mean absolute error was 0.41 eV (46% of the mean size) in rev-vdW-DF2, 0.50 (55%) in r²SCAN+rVV10, 0.35 (39%) in optB88-vdW and 0.16 (18%) in RPBE. On average rev-vdW-DF2 put the 7 from the gas 0.56 eV (77%) too low, the 5 splittings on the surface 0.29 eV (31%) too low and the 3 recombinations 0.28 eV (22%) too high. In rev-vdW-DF2, 29 differences between them of over 0.2 eV (0.87 on average) were 58% off, and 86% had the right sign. So rev-vdW-DF2 missed our pass mark (0.2 eV and 25%, with differences under 50% off and 85% right in sign). RPBE met it. Trends between faces are barely tested. No measured case had a halogen, a precursor or a large ligand, or was on Mo or a silicide.", "A random 162 steps were searched again on PET-MAD alone, about three times as hard and from another seed. In rev-vdW-DF2 its top was over 0.1 eV lower (about 14% of a typical barrier) in 24, and that much higher in 11. Only 10 of the lower ones were converged saddles that lead to the products, and those were at most 0.5 eV lower.", "As a test of the program alone, VASP made r²SCAN+rVV10 single points on the same structures for 1099 steps of smaller fragments without spin. Its barriers differed from our DFT code's by a mean 0.004 eV (0.6% of their mean size), and by at most 0.03."], "outcome": "The top is a saddle that was converged on DFT's forces, with a negative curvature along its mode. DFT relaxations from its two sides gave the structures before and after it. Those could stop at 0.05 eV/Å, so either may be a shelf and no true minimum.", "top_above_the_reactants_eV": {"rev-vdW-DF2": 0.97, "r²SCAN+rVV10": 1.01, "optB88-vdW": 0.99, "RPBE": 1.26, "range": "0.29 eV, 27% of their mean size (0.04 eV without RPBE)"}, "top_above_the_free_molecule_eV": {"rev-vdW-DF2": 0.7, "r²SCAN+rVV10": 0.72, "optB88-vdW": 0.63, "RPBE": 1.37, "range": "0.74 eV, 87% of their mean size (0.09 eV without RPBE)", "signs": "agree"}, "reaction_energy_eV": {"rev-vdW-DF2": 0.21, "r²SCAN+rVV10": 0.32, "optB88-vdW": 0.25, "RPBE": 0.42, "range": "0.21 eV, 70% of their mean size (0.11 eV without RPBE)", "signs": "agree"}, "rates": {"about": "By transition-state theory, at kT/h over the highest in free energy of the top and the two sides, with no tunnelling, diffusion or count of equivalent paths. Where two fragments meet, a constant is per site, and is to be multiplied by both coverages. The adsorbate's atoms vibrate harmonically on a rigid slab, with imaginary modes and those under 50 cm⁻¹ raised to that, which understates the entropy of what is loosely bound.", "°C": [200, 300, 400], "forward": {"rev-vdW-DF2_zero_point_change_to_the_top_eV": -0.03, "rev-vdW-DF2_prefactor_over_the_top_at_300_°C_per_s": "4.7e+11", "log10_rate_constant_per_s": {"rev-vdW-DF2": [1.7, 3.5, 4.7], "r²SCAN+rVV10": [1.2, 3.1, 4.4], "optB88-vdW": [1.5, 3.3, 4.5], "RPBE": [-1.4, 0.9, 2.5], "range": [3.1, 2.6, 2.2], "range_without_RPBE": [0.5, 0.4, 0.3]}}, "backward": {"rev-vdW-DF2_zero_point_change_to_the_top_eV": 0.01, "rev-vdW-DF2_prefactor_over_the_top_at_300_°C_per_s": "1.1e+12", "log10_rate_constant_per_s": {"rev-vdW-DF2": [3.8, 5.3, 6.3], "r²SCAN+rVV10": [4.5, 5.8, 6.7], "optB88-vdW": [4.0, 5.4, 6.4], "RPBE": [3.0, 4.6, 5.7], "range": [1.5, 1.2, 1.0], "range_without_RPBE": [0.7, 0.5, 0.4]}}, "from_the_gas": {"about": "Of an ideal gas that is trapped at every collision, and then either leaves or takes this step, on 15 sites a nm².", "collisions_per_site_and_s_at_10_Pa": [8100.0, 7300.0, 6800.0], "log10_chance_per_collision": {"rev-vdW-DF2": [-11.4, -10.0, -8.9], "r²SCAN+rVV10": [-11.6, -10.1, -9.1], "optB88-vdW": [-10.7, -9.4, -8.4], "RPBE": [-18.6, -15.9, -14.0], "range": [7.9, 6.5, 5.6], "range_without_RPBE": [0.9, 0.7, 0.7]}}}, "in_rev-vdW-DF2": {"apart": {"SiF3CH3*": "no bond to the slab", "SiF2CH3*": "Si to 1 Si and 1 Ti", "F*": "F to 1 Si"}, "along_the_path": {"before": {"eV_against_the_top_on_the_structures_mesh": -0.95, "parting_Si5–F6_Å": 1.6, "bonded": "no bond to the slab"}, "top": {"eV_against_the_top_on_the_structures_mesh": 0.0, "parting_Si5–F6_Å": 1.77, "bonded": "Si to 1 Si; F to 1 Ti"}, "after": {"eV_against_the_top_on_the_structures_mesh": -0.48, "parting_Si5–F6_Å": 2.89, "bonded": "Si to 1 Si; F to 1 Ti"}}, "at_the_top": {"bonds_to_the_slab_Å": {"Si5–Si(s)": [2.59], "F6–Ti(s)": [2.2]}, "own_bonds_Å": {"C1–H2": 1.1, "C1–H3": 1.1, "C1–H4": 1.1, "C1–Si5": 1.85, "Si5–F6": 1.77, "Si5–F7": 1.66, "Si5–F8": 1.61}, "bader_charge_e": -0.35, "bader_charges_e": {"C1": -0.72, "H2": 0.04, "H3": 0.03, "H4": 0.01, "Si5": 2.87, "F6": -0.87, "F7": -0.85, "F8": -0.84}, "work_function_eV": {"clean": 4.68, "with_it": 5.09}, "d_band_centre_of_the_bonded_atoms_when_clean_eV": 1.13, "largest_move_of_a_slab_atom_Å": 0.26, "wavenumbers_cm-1": "64i 20 39 80 87 104 115 193 261 289 325 392 473 669 726 767 814 857 1241 1398 1403 2944 3017 3042", "structure_Å": "C1 0.00 0.00 2.95; H2 -0.56 -0.25 3.86; H3 0.70 0.82 3.16; H4 -0.72 0.35 2.19; Si5 0.91 -1.50 2.35; F6 2.07 -0.65 1.32; F7 -0.12 -2.73 2.74; F8 2.12 -2.00 3.28; Si(s) 0.22 -2.49 0.06; Ti(s) 1.86 -0.60 -0.87"}}, "notes": ["SiF3CH3* is taken as it lands from the gas, with no full bond from its Si to the slab. A form with one may be much lower, and may be the one in which it lands on another face.", "In RPBE the reactant lies above the free molecule at this structure, so that method's rates here mean little."], "run_times": ["a search for a fragment's poses with the learned potential PET-MAD (80 atoms): 779 s on 16 vCPUs (AMD EPYC).", "a search for a step's saddles with the learned potential PET-MAD (80 atoms): 1,559 s on 16 vCPUs (AMD EPYC).", "rev-vdW-DF2 search for a saddle and its ends in our DFT code, with the learned potential PET-MAD choosing the steps, 2 runs (80 atoms): 773 to 1,350 s each on 16 vCPUs (AMD EPYC).", "rev-vdW-DF2 relaxation of a slab in our DFT code (72 atoms): 25 s on 16 vCPUs (AMD EPYC).", "rev-vdW-DF2 single point on a slab in our DFT code, with a search for lower electronic states, 3 runs (72 to 80 atoms): 14 to 272 s each on 16 vCPUs (AMD EPYC).", "r²SCAN+rVV10 single point on a slab in our DFT code, with a search for lower electronic states, 2 runs (72 to 80 atoms): 85 to 151 s each on 16 vCPUs (AMD EPYC).", "optB88-vdW single point on a slab in our DFT code, with a search for lower electronic states, 2 runs (72 to 80 atoms): 27 to 46 s each on 16 vCPUs (AMD EPYC).", "RPBE single point on a slab in our DFT code, with a search for lower electronic states, 2 runs (72 to 80 atoms): 19 to 32 s each on 16 vCPUs (AMD EPYC).", "searches for saddles and their ends with a learned potential, and not DFT (80 atoms): 42 s on one shared H100.", "rev-vdW-DF2 force constants of an adsorbate by finite differences in our DFT code, 2 runs (80 atoms): 473 to 487 s each on 16 vCPUs (AMD EPYC)."]}